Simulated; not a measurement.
{"material": "amorphous Si₀.₉Mg₀.₁O₁.₉ on GaSb", "family": "amorphous insulators on silicon, germanium and other cubic channels", "design": {"channel": "GaSb", "host": "Si", "guest": "Mg", "share": 0.1, "nitrogen": 0}, "what": "one cell of amorphous Si₀.₉Mg₀.₁O₁.₉", "formula": "Mg4O76Si36", "method": "Quenched from the melt with the learned potential PET-MAD, which also gave the vibrations, and relaxed with its cell in r²SCAN (our DFT code). The gap with vibrations is from one snapshot, so its difference from the gap at rest is noisy. A gap is at Γ. It passes over one filled level for every 20 anions, and up to as many empty ones that are spread over fewer than ten atoms. The optical permittivity is from r²SCAN in VASP.", "check_against_measurements": {"summary": "This method failed its check, against internal photoemission from one group on 12 channels and photoemission from seven groups on silicon. Between channels, a change in the insulator's conduction edge over the channel's valence edge was 0.68 eV off (root mean square), where 0.5 was allowed and predicting no change gives 0.70. A change of insulator was 0.69 eV off for electrons, against 0.64, and 0.87 for holes, against 0.92. Without silica, both were about twice as far off as predicting no change. Against internal photoemission, the conduction edges of insulators other than silica lay 0.5 eV too low on silicon, on average, and 0.5 eV too high on germanium. Barriers for holes were 0.7 eV too high on average, and Al₂O₃'s and HfO₂'s on silicon 0.9 to 2.3 eV too high. Nine of the alloy channels weren't compared, SiGe among them. The channel's gap, which the barrier for electrons subtracts, is unchecked, as are the density, the permittivity and the bonds.", "properties": {}}, "caveats": ["By our own rule, a cell is partly crystallised if its cations' strongest Bragg peak is over half a perfect crystal's. Glassy ones have 0.15 to 0.4 of it, and some lie between.", "The hybrid's gaps of these glasses can miss those of real films by about 2 eV either way. Silica's is 9.9 eV against a measured 8.9 (Afanas'ev and Stesmans, 2000)."], "quench_ps": 13.8, "partly_crystallised": false, "density_g_cm3": 2.393, "optical_permittivity_zz": 2.251, "gap_ev": {"r2scan": 5.432, "hse06": 6.542, "dielectric_dependent_pbe0": 9.308, "dielectric_dependent_pbe0_with_vibrations": 9.136}, "cations": {"Mg": {"anions_around": 4.5, "median_bond_angstrom": 2.121}, "Si": {"anions_around": 4.028, "median_bond_angstrom": 1.624}}, "largest_force_left_ev_angstrom": 0.034, "structure_from_learned_potential": {"lattice_angstrom": [[11.757, 0.0, 0.0], [0.0, 11.757, 0.0], [0.0, 0.0, 11.757]], "sites_fractional": [["O", 0.6595, 0.1112, 0.0365], ["Si", 0.9133, 0.199, 0.4612], ["O", 0.0986, 0.9739, 0.5992], ["Si", 0.9604, 0.0124, 0.6088], ["Si", 0.1267, 0.0703, 0.1987], ["O", 0.7019, 0.4832, 0.3067], ["O", 0.9385, 0.1469, 0.5865], ["Si", 0.4539, 0.196, 0.1998], ["Mg", 0.5155, 0.9916, 0.3868], ["O", 0.2492, 0.2242, 0.909], ["O", 0.8271, 0.6543, 0.6852], ["O", 0.5599, 0.8442, 0.3566], ["O", 0.3108, 0.7349, 0.8589], ["O", 0.613, 0.9866, 0.8526], ["Si", 0.2672, 0.2057, 0.0424], ["O", 0.9135, 0.2465, 0.0249], ["O", 0.8414, 0.8757, 0.3197], ["Si", 0.6533, 0.0686, 0.1654], ["O", 0.8659, 0.8648, 0.091], ["O", 0.3572, 0.0042, 0.4532], ["O", 0.216, 0.236, 0.6982], ["Si", 0.5289, 0.2995, 0.5287], ["O", 0.4455, 0.6168, 0.6843], ["Si", 0.1975, 0.7118, 0.778], ["O", 0.2186, 0.017, 0.2856], ["O", 0.2395, 0.3223, 0.1072], ["Si", 0.6579, 0.5152, 0.4317], ["Mg", 0.8325, 0.5751, 0.2414], ["O", 0.0298, 0.2009, 0.8386], ["Si", 0.4173, 0.7482, 0.6463], ["O", 0.001, 0.6448, 0.2903], ["Mg", 0.6754, 0.3763, 0.1823], ["Si", 0.334, 0.6451, 0.1941], ["O", 0.9616, 0.0374, 0.9771], ["O", 0.192, 0.4131, 0.5757], ["Si", 0.6249, 0.3145, 0.7595], ["O", 0.1088, 0.4888, 0.1634], ["O", 0.5321, 0.3036, 0.1983], ["O", 0.5153, 0.7876, 0.9251], ["O", 0.5075, 0.8357, 0.7079], ["Si", 0.0958, 0.9494, 0.7414], ["O", 0.8662, 0.4239, 0.1702], ["Si", 0.7823, 0.8375, 0.1978], ["O", 0.7849, 0.25, 0.4477], ["Si", 0.1226, 0.2616, 0.3633], ["O", 0.564, 0.2009, 0.4313], ["Si", 0.0223, 0.7142, 0.9528], ["Si", 0.0825, 0.6223, 0.1786], ["O", 0.2848, 0.7868, 0.6608], ["O", 0.1142, 0.8082, 0.4215], ["O", 0.4067, 0.6872, 0.3009], ["O", 0.5261, 0.0739, 0.2239], ["Si", 0.7718, 0.4532, 0.8894], ["Si", 0.2882, 0.0941, 0.3773], ["O", 0.1829, 0.1031, 0.0777], ["O", 0.1969, 0.3692, 0.325], ["O", 0.7705, 0.524, 0.5144], ["O", 0.9115, 0.0852, 0.3797], ["O", 0.7162, 0.1691, 0.2469], ["Si", 0.9261, 0.1548, 0.9203], ["O", 0.3341, 0.4268, 0.7451], ["O", 0.8719, 0.9367, 0.5363], ["O", 0.3289, 0.5065, 0.1995], ["O", 0.2014, 0.6895, 0.1955], ["O", 0.3633, 0.1855, 0.3043], ["O", 0.8008, 0.1318, 0.8637], ["O", 0.1088, 0.8193, 0.7664], ["O", 0.4228, 0.7597, 0.5085], ["O", 0.0609, 0.843, 0.9898], ["Si", 0.1198, 0.5301, 0.5891], ["Si", 0.7927, 0.6893, 0.8124], ["Si", 0.692, 0.1705, 0.3854], ["O", 0.9053, 0.4514, 0.9324], ["O", 0.3875, 0.6901, 0.0761], ["O", 0.7508, 0.3674, 0.7838], ["O", 0.6889, 0.94, 0.1794], ["O", 0.395, 0.1714, 0.0768], ["O", 0.5693, 0.4199, 0.4808], ["Si", 0.4121, 0.6956, 0.942], ["Si", 0.9802, 0.9299, 0.0581], ["Si", 0.4396, 0.5111, 0.7744], ["Si", 0.5001, 0.7313, 0.3941], ["O", 0.1758, 0.6061, 0.6882], ["O", 0.5882, 0.6328, 0.4324], ["O", 0.1781, 0.0392, 0.8027], ["O", 0.1212, 0.6509, 0.8856], ["O", 0.7279, 0.388, 0.0092], ["O", 0.1285, 0.5914, 0.4663], ["O", 0.9827, 0.509, 0.6107], ["O", 0.9027, 0.7199, 0.8858], ["O", 0.1966, 0.1754, 0.4433], ["O", 0.5467, 0.426, 0.7698], ["O", 0.9991, 0.6524, 0.075], ["Si", 0.165, 0.1776, 0.8118], ["Si", 0.8755, 0.5909, 0.5746], ["Mg", 0.2364, 0.869, 0.5113], ["Si", 0.2868, 0.3428, 0.646], ["O", 0.0826, 0.1898, 0.2519], ["O", 0.4414, 0.5659, 0.9006], ["O", 0.5966, 0.2122, 0.8473], ["O", 0.6089, 0.2615, 0.6343], ["O", 0.3955, 0.3001, 0.5667], ["O", 0.727, 0.5799, 0.8692], ["O", 0.7016, 0.0343, 0.4202], ["Si", 0.5835, 0.8527, 0.8238], ["Si", 0.6683, 0.1054, 0.898], ["O", 0.9595, 0.9847, 0.7445], ["O", 0.926, 0.6858, 0.4878], ["Si", 0.8721, 0.3755, 0.0456], ["Si", 0.8318, 0.9743, 0.4097], ["Si", 0.0469, 0.6934, 0.4182], ["Si", 0.2221, 0.4205, 0.1993], ["O", 0.7511, 0.7085, 0.201], ["O", 0.0054, 0.2936, 0.4287], ["O", 0.0323, 0.9757, 0.1767], ["O", 0.7061, 0.7941, 0.8077]]}, "structure_after_r2scan": {"lattice_angstrom": [[11.656, -0.282, 0.028], [-0.282, 11.634, -0.122], [0.028, -0.122, 11.902]], "sites_fractional": [["O", 0.6582, 0.1119, 0.0378], ["Si", 0.9169, 0.2003, 0.4648], ["O", 0.0981, 0.9747, 0.6], ["Si", 0.9597, 0.0104, 0.6069], ["Si", 0.1268, 0.0694, 0.198], ["O", 0.7082, 0.4875, 0.3187], ["O", 0.9406, 0.1463, 0.5872], ["Si", 0.4574, 0.1963, 0.2017], ["Mg", 0.5146, 0.9954, 0.391], ["O", 0.2576, 0.2208, 0.9088], ["O", 0.846, 0.6607, 0.689], ["O", 0.5678, 0.8486, 0.3722], ["O", 0.3112, 0.7344, 0.8588], ["O", 0.6165, 0.9873, 0.8505], ["Si", 0.2707, 0.2051, 0.0415], ["O", 0.9141, 0.2594, 0.0275], ["O", 0.8349, 0.8771, 0.3134], ["Si", 0.651, 0.0666, 0.1644], ["O", 0.8576, 0.8614, 0.0869], ["O", 0.3538, 0.0064, 0.4515], ["O", 0.2104, 0.2282, 0.6985], ["Si", 0.5242, 0.2919, 0.5283], ["O", 0.4471, 0.6136, 0.6844], ["Si", 0.1965, 0.7113, 0.7765], ["O", 0.2162, 0.0158, 0.2833], ["O", 0.2384, 0.3224, 0.104], ["Si", 0.6547, 0.5153, 0.4396], ["Mg", 0.8345, 0.5865, 0.2506], ["O", 0.0331, 0.203, 0.8467], ["Si", 0.4189, 0.7437, 0.6459], ["O", 0.0063, 0.6429, 0.2903], ["Mg", 0.6777, 0.3947, 0.1819], ["Si", 0.341, 0.6509, 0.1903], ["O", 0.9519, 0.0437, 0.9848], ["O", 0.1881, 0.4054, 0.574], ["Si", 0.6202, 0.3122, 0.7587], ["O", 0.1102, 0.4885, 0.1618], ["O", 0.5421, 0.3045, 0.2052], ["O", 0.5218, 0.7853, 0.9186], ["O", 0.5139, 0.8346, 0.7038], ["Si", 0.0897, 0.9452, 0.7385], ["O", 0.8575, 0.4396, 0.1641], ["Si", 0.7729, 0.836, 0.1935], ["O", 0.7895, 0.2513, 0.4515], ["Si", 0.1274, 0.2638, 0.3625], ["O", 0.5644, 0.1927, 0.4323], ["Si", 0.0226, 0.7179, 0.9552], ["Si", 0.0872, 0.6234, 0.1783], ["O", 0.2876, 0.7837, 0.6645], ["O", 0.1217, 0.8038, 0.4274], ["O", 0.4153, 0.6925, 0.297], ["O", 0.5224, 0.0718, 0.2217], ["Si", 0.7706, 0.456, 0.8845], ["Si", 0.2867, 0.0946, 0.3761], ["O", 0.1843, 0.0995, 0.0776], ["O", 0.2033, 0.374, 0.3214], ["O", 0.7583, 0.5243, 0.5321], ["O", 0.9143, 0.0865, 0.381], ["O", 0.7201, 0.1625, 0.2502], ["Si", 0.9258, 0.1618, 0.9273], ["O", 0.3299, 0.422, 0.7412], ["O", 0.8713, 0.9324, 0.5299], ["O", 0.3335, 0.5111, 0.1916], ["O", 0.2089, 0.6933, 0.1967], ["O", 0.3658, 0.1876, 0.305], ["O", 0.8013, 0.1404, 0.8668], ["O", 0.1059, 0.8145, 0.759], ["O", 0.4186, 0.7539, 0.5092], ["O", 0.0588, 0.8523, 0.9871], ["Si", 0.1176, 0.5224, 0.5885], ["Si", 0.7964, 0.6922, 0.811], ["Si", 0.6952, 0.1692, 0.3862], ["O", 0.9045, 0.461, 0.9288], ["O", 0.3923, 0.6967, 0.0727], ["O", 0.7496, 0.3677, 0.779], ["O", 0.6803, 0.9357, 0.1746], ["O", 0.3982, 0.1765, 0.079], ["O", 0.563, 0.4146, 0.4807], ["Si", 0.4124, 0.6958, 0.9389], ["Si", 0.9735, 0.9326, 0.057], ["Si", 0.4382, 0.5078, 0.7732], ["Si", 0.503, 0.7315, 0.3986], ["O", 0.1731, 0.5997, 0.6897], ["O", 0.5851, 0.6314, 0.4372], ["O", 0.1719, 0.0351, 0.8075], ["O", 0.1174, 0.6542, 0.8848], ["O", 0.7244, 0.3915, 0.0026], ["O", 0.1288, 0.5843, 0.4677], ["O", 0.978, 0.5003, 0.6076], ["O", 0.8997, 0.7214, 0.8951], ["O", 0.1974, 0.1777, 0.441], ["O", 0.5435, 0.4231, 0.7708], ["O", 0.0061, 0.6574, 0.0775], ["Si", 0.1658, 0.1747, 0.8157], ["Si", 0.876, 0.587, 0.5784], ["Mg", 0.2457, 0.8677, 0.5157], ["Si", 0.2813, 0.3356, 0.6423], ["O", 0.0861, 0.1899, 0.2514], ["O", 0.4358, 0.5638, 0.8986], ["O", 0.5941, 0.2111, 0.8483], ["O", 0.6006, 0.257, 0.6346], ["O", 0.3889, 0.2904, 0.5641], ["O", 0.7238, 0.5801, 0.8604], ["O", 0.7026, 0.0338, 0.4231], ["Si", 0.5899, 0.852, 0.8187], ["Si", 0.6677, 0.1097, 0.9006], ["O", 0.9532, 0.9781, 0.74], ["O", 0.9262, 0.6744, 0.4831], ["Si", 0.8681, 0.3871, 0.0413], ["Si", 0.8296, 0.9734, 0.4078], ["Si", 0.0515, 0.6862, 0.42], ["Si", 0.2235, 0.4221, 0.1955], ["O", 0.7405, 0.704, 0.1984], ["O", 0.0118, 0.2969, 0.4295], ["O", 0.0259, 0.9747, 0.1769], ["O", 0.7127, 0.7965, 0.8007]]}, "run_times": ["r²SCAN and HSE06 on the channel's crystal in our DFT code (8 atoms): 64 s on 16 vCPUs (AMD EPYC).", "melt, quench and vibrations of the glass with PET-MAD, 6 runs (116 atoms): 1,085 to 1,237 s each on 4 vCPUs (Intel Xeon).", "r²SCAN relaxation of the glass in our DFT code, 6 runs (116 atoms): 180 to 485 s each on 16 vCPUs (AMD EPYC, Intel Xeon).", "levels of the glass in our DFT code, once with HSE06 and twice with dielectric-dependent PBE0, 6 runs (116 atoms): 208 to 313 s each on 16 vCPUs (AMD EPYC).", "melt and quench of the insulator on the channel with PET-MAD, 10 runs (274 atoms): 1,250 to 1,542 s each on 16 vCPUs (AMD EPYC).", "r²SCAN relaxation of the stack in our DFT code, 10 runs (274 atoms): 437 to 1,394 s each on 16 vCPUs (Intel Xeon)."]}